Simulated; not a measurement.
{"formula": "NiCrSe4", "space_group": "P2/m", "property": "band gap", "method": {"name": "HSE06, without phonons or spin–orbit coupling", "program": "dft", "known_error": "In our tests HSE06 left no gap in two magnets that are measured to have one of about 1 eV or more."}, "notes": ["The calculation keeps the crystal's symmetry, so it could miss a gap that needs orbitals or charges to order, or atoms to pair.", "The remaining notes are on the crystal's structure and ground state.", "Without a U, r²SCAN+rVV10 can turn an insulating sulfide or selenide with moments into a metal, as r²SCAN did GaV₄S₈ in our tests, though most such metals had no gap in HSE06 either.", "r²SCAN+rVV10 can give a metal moments that are too large, or that the real one lacks, and can choose the wrong order."], "caution": "The crystal's structure or ground state is in some doubt; see the notes after the results.", "structure": {"cell": {"a": 5.289, "b": 3.586, "c": 6.116, "beta": 89.73}, "sites": [["Ni", "1a", 0, 0, 0], ["Cr", "1f", 0, 0.5, 0.5], ["Se", "2m", 0.26, 0, 0.3282], ["Se", "2n", 0.2362, 0.5, 0.848]], "relaxed_in": "r²SCAN+rVV10", "starting_structure": "a calculated one from the Alexandria database"}, "values": {"band_gap_eV": 0.0}, "ground_state": {"method": "r²SCAN+rVV10", "program": "dft", "energy_above_hull_meV_per_atom": 42, "band_gap_eV": 0.0, "magnetic_order": "antiferromagnetic", "kind_of_order_is_decided_in_this_method": false}, "notes_on_the_results": {"notes": ["The remaining notes are on the crystal's structure and ground state.", "The magnetic order is undecided, since the lowest states are too close to rank with confidence."]}, "run_times": {"this_property": ["HSE06 single point with band energies (12 atoms, 72 k-points, bands at 7 k-points, spin-polarised): 1.8 min on 16 vCPUs (AMD EPYC).", "PBEsol+U single point, 6 runs (12 atoms, 12 k-points, spin-polarised): 10 to 12 s each on 4 vCPUs (AMD EPYC), summing to 68 s.", "PBEsol+U search for the lowest filling of the orbitals (12 atoms, 12 k-points, spin-polarised, light settings): 24 s on 4 vCPUs (AMD EPYC).", "HSE06 single point with band energies (12 atoms, 72 k-points, bands at 7 k-points, spin-polarised): 9.1 min on 16 vCPUs (AMD EPYC).", "Together these used 3.0 vCPU-hours."]}}